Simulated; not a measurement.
{"formula": "NaBiO3", "space_group": "R-3", "property": "relaxed structure and ground state", "method": {"name": "r²SCAN+D4", "program": "dft", "in_general": "The crystal is relaxed with density functional theory in a plane-wave PAW code, using r²SCAN+D4, with spin. That is r²SCAN, a meta-GGA functional, with the D4 correction for dispersion forces. DFT starts from a learned potential's guess (PET-MAD or PET-OMat) where that lies near the starting structure, and from the starting structure too where the guess goes far. A few collinear magnetic orders are tried wherever a moment survives, and the relaxation keeps the starting symmetry unless such an order lowers it. All this is at 0 K, for perfectly ordered crystals, without zero-point energy, spin–orbit coupling or a Hubbard U. D4 adds an attraction between pairs of atoms, whose strength goes by their elements, their numbers of neighbours and their estimated charges, and a term for triples. For many elements the pairs' strength can change abruptly with the number of neighbours, which put steps of up to 40 meV per atom in the energies of their measured crystals as we scaled the cells. Such steps turned up with Be, Na, Mg, K, Ca, Cr, Mn, Fe, Co, Ni, Rb, Sr, Tc, Ru, Pd, In, Sn, Cs, Ba, Eu, Re, Os, Tl and Pb, though seldom with some of them. Smaller ones, of up to about 7 meV per atom, also turned up with some of the other elements, most often Mo and W."}, "notes": ["The dispersion term of r²SCAN+D4 can change abruptly with an atom's number of neighbours. As we scaled measured crystals' cells, this put steps of up to 18 meV per atom in the energies of some with Na. We didn't check this crystal or its elements' references for such a step. One could make its cell and energy wrong."], "structure": {"cell": {"a": 5.575, "c": 15.762}, "sites": [["Na", "6c", 0, 0, 0.1388], ["Bi", "6c", 0, 0, 0.3437], ["O", "18f", 0.0173, 0.3867, 0.9249]], "relaxed_in": "r²SCAN+D4", "starting_structure": "a measured one from the Crystallography Open Database", "before_relaxation": {"space_group": "R-3", "cell": {"a": 5.567, "c": 15.989}, "sites": [["Na", "6c", 0, 0, 0.1446], ["Bi", "6c", 0, 0, 0.3428], ["O", "18f", 0.0174, 0.3888, 0.9256]]}}, "values": {"volume_Å3_per_atom": 14.14, "density_g_per_cm3": 6.57, "formation_energy_eV_per_atom": -1.315, "band_gap_eV": 1.74, "least_direct_gap_eV": 1.89, "magnetic_order": "none"}, "measured": ["Measured at an unlisted temperature: a = 5.567 Å and c = 15.989 Å (Kumada et al., Materials Research Bulletin 35, 2397, 2000; COD 1526788). The relaxed volume is 1.1% smaller. In the measured cell, the relaxed fractional coordinates put every atom within 0.10 Å of its measured place."], "notes_on_the_results": {"notes": ["Relaxed NaBiO₃: space group R-3, 10 atoms in the primitive cell, 14.14 Å³ per atom, 6.57 g/cm³", "Neighbours: Na has 6 O (3 at 2.34 and 3 at 2.52 Å) [NaO₆ octahedron, angles 70 to 103°]. Bi has 6 O (3 at 2.09 and 3 at 2.15 Å) [BiO₆ octahedron, angles 80 to 98°]. O has 2 Bi at 2.09 and 2.15 Å and 2 Na at 2.34 and 2.52 Å. The shortest Na–Bi distance is 3.23 Å, Bi–Bi 3.24 Å and Na–Na 3.34 Å.", "Formation energy: −1.315 eV per atom, from bcc Na (space group Im-3m), rhombohedral Bi (space group R-3m) and O₂ molecules.", "Magnetism: no moments survive from a start with parallel spins.", "Band gap (r²SCAN+D4): 1.74 eV, indirect, from a point near k = (0.53, −0.39, 0.33) to Γ. The least direct gap is 1.89 eV, at Γ. Here k is in the reciprocal axes of the conventional cell."]}, "run_times": {"this_calculation": ["r²SCAN+D4 single point, 2 runs (10 atoms): 8 s (4×4×4 k-mesh, spin-polarised) and 9 s (320 k-points) on 4 vCPUs (Intel Xeon).", "r²SCAN+D4 relaxation (10 atoms, 4×4×4 k-mesh, 6 steps): 8 s on 4 vCPUs (Intel Xeon).", "r²SCAN+D4 single point with band energies, 2 runs (10 atoms, 4×4×4 k-mesh): 5 s (bands at 41 k-points) and 9 s (bands at 89 k-points) on 4 vCPUs (Intel Xeon).", "Together these used 2.6 vCPU-minutes."]}}